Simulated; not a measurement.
{"formula": "PdPt2Zn3", "space_group": "P4/mmm", "property": "Bader charges", "method": {"name": "r²SCAN, with Bader's analysis of the density", "program": "our DFT code", "known_error": "In our tests on over 100 crystals, our DFT code's and VASP's mean charges of an element differed by 0.01 e in the median, and by about 0.3 e at most, in perchlorates, where our DFT code's match a calculation with all the electrons."}, "notes": ["Sites are numbered by element in the order of the structure's list, and are given only where an element's atoms differ by 0.05 e or more.", "A Bader charge is not an oxidation state: in a salt it's usually smaller, and in an alloy it also counts how the atoms share the space.", "Our own script averages the atoms' charges, and gives any maximum of the density on a bond between two like atoms of a non-metal or metalloid to those atoms.", "Electrons between the atoms, as in an electride, count as an atom's unless the density has a maximum there.", "The values leave out spin–orbit coupling."], "structure": {"cell": {"a": 2.868, "c": 10.259}, "sites": [["Pd", "1a", 0, 0, 0], ["Pt", "2g", 0, 0, 0.3313], ["Zn", "1d", 0.5, 0.5, 0.5], ["Zn", "2h", 0.5, 0.5, 0.1649]], "relaxed_in": "r²SCAN", "starting_structure": "a calculated one from the Alexandria database"}, "values": {"mean_charges_e": {"Pd": -0.45, "Pt": -0.68, "Zn": 0.61}, "charges_of_unlike_sites_e": {"Zn1": 0.67, "Zn2": 0.58}, "mean_basin_volumes_Å3": {"Pd": 16.5, "Pt": 18.3, "Zn": 10.4}}, "ground_state": {"method": "r²SCAN", "program": "our DFT code", "energy_above_hull_meV_per_atom": 5, "magnetic_order": "none"}, "run_times": {"this_property": ["Our DFT code, r²SCAN single point with Bader charges (6 atoms, 1,014 k-points): 16 s on 4 vCPUs (AMD EPYC)."]}}